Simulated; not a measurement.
{"formula": "Nb4SiC2", "space_group": "Cmcm", "property": "relaxed structure and formation energy", "method": {"name": "r²SCAN", "program": "dft", "known_error": "On alloys and other crystals with few anions or none in our tests, it missed measured formation enthalpies by 0.05 eV per atom and volumes by 1.5% on average. Its competing phases and elements may have used one too. Put on one zero, their energies agreed within 0.13 meV per atom in nine of ten, but about one magnetic run in fifty ended in another state."}, "notes": ["A learned potential took the relaxation's first steps, and DFT finished it. No distortion of lower symmetry was looked for, except any that an order of spins or orbitals brings, so the crystal may be unstable against one.", "The hull is built from a list of measured and predicted phases of these elements, in the same method. Most of those were relaxed by a learned potential and then loosely by DFT, which in a few left the potential's cell as it was.", "In our tests the cohesive energies of 22 transition metals missed by 0.4 eV per atom on average, and a compound carries its elements' errors in proportion.", "The states at the Fermi level are averaged over about 0.1 eV.", "A label such as Nb1 counts that element's sites, in the structure's order.", "The formation energy is relative to bcc Nb, diamond Si and graphite.", "Our list of phases has no other structure of this formula, so none was compared."], "values": {"formation_energy_eV_per_atom": -0.665, "energy_above_hull_meV_per_atom": 53, "cohesive_energy_eV_per_atom": 7.18, "band_gap_eV": 0.0, "states_at_fermi_level_per_eV_per_atom": 0.36, "unenhanced_sommerfeld_coefficient_mJ_per_K2_per_mol_of_atoms": 0.84, "density_g_per_cm3": 7.37, "volume_Å3_per_atom": 13.64, "magnetic_order": "none", "dimensions_of_bonding": 3, "is_polar": false, "nearest_neighbours_Å": {"Nb–C": 2.15, "Nb–Si": 2.52}, "neighbours": {"Nb1": "4 C at 2.29 Å, 2 Si at 2.99 Å and 12 Nb at 3.04 to 3.32 Å", "Nb2": "2 C at 2.18 Å (145° apart), 2 Si at 2.52 Å and 10 Nb (4 at 3.03, 2 at 3.30 and 4 at 3.32 Å)", "Nb3": "3 C (1 at 2.15 and 2 at 2.20 Å), 2 Si at 2.62 Å and 10 Nb at 2.96 to 3.30 Å", "Si": "8 Nb (2 at 2.52, 4 at 2.62 and 2 at 2.99 Å)", "C": "6 Nb at 2.15 to 2.29 Å [CNb₆ octahedron, angles 85 to 97°]"}, "shortest_distances_of_other_pairs_Å": {"Si–Si": 3.3}, "lowest_mixture_of_other_formulas": [{"formula": "Nb6C5", "space_group": "P3_112", "share_of_atoms": 0.611, "formation_energy_eV_per_atom": -0.702, "structure_is_by_analogy": true}, {"formula": "Nb5Si3", "space_group": "I4/mcm", "share_of_atoms": 0.254, "formation_energy_eV_per_atom": -0.738, "structure_is_from": "the Materials Project"}, {"formula": "Nb10Si6C", "space_group": "P-31m", "share_of_atoms": 0.135, "formation_energy_eV_per_atom": -0.747, "structure_is_by_analogy": true}], "energy_above_that_mixture_meV_per_atom": 53}, "structure": {"cell": {"a": 3.301, "b": 10.445, "c": 11.081}, "sites": [["Nb", "4a", 0, 0, 0], ["Nb", "4c", 0, 0.4251, 0.25], ["Nb", "8f", 0, 0.2672, 0.6099], ["Si", "4c", 0, 0.1071, 0.25], ["C", "8f", 0, 0.3632, 0.0622]], "relaxed_in": "r²SCAN", "before_relaxation": {"source": "a calculated one from the Alexandria database", "space_group": "Cmcm", "cell": {"a": 3.317, "b": 10.486, "c": 11.15}, "sites": [["Nb", "4a", 0, 0, 0], ["Nb", "4c", 0, 0.4261, 0.25], ["Nb", "8f", 0, 0.2665, 0.6098], ["Si", "4c", 0, 0.108, 0.25], ["C", "8f", 0, 0.3636, 0.0622]]}}, "notes_on_the_results": {"notes": ["Through its 4 C, Nb1 shares edges with 4 Nb, and corners with 12 Nb (Nb–C–Nb 91 to 176°). Through its 2 C, Nb2 shares corners with 10 Nb (Nb–C–Nb 87 to 170°). Through its 3 C, Nb3 shares edges with 3 Nb, and corners with 9 Nb (Nb–C–Nb 87 to 176°). That count leaves out Si.", "No lower state came from starting with parallel spins."]}, "run_times": {"relaxation_and_ground_state": ["The learned potential PET-MAD, first guess at the structure, which DFT may not use (14 atoms): 11 s on 4 vCPUs (AMD EPYC).", "r²SCAN single point (14 atoms, 80 k-points, spin-polarised): 3 s on one H100 GPU.", "r²SCAN single point, 2 runs (14 atoms): 8 s (450 k-points) and 9 s (192 k-points, spin-polarised, light settings) on 16 vCPUs.", "r²SCAN single point, 2 runs (14 atoms, 192 k-points, light settings): 15 s and 52 s (spin-polarised) on 4 vCPUs.", "r²SCAN relaxation (14 atoms, 192 k-points, 6 steps): 3 s on one H100 GPU.", "r²SCAN single point with band energies (14 atoms, 240 k-points, bands at 223 k-points): 66 s on 4 vCPUs (Intel Xeon Platinum 8488C).", "Together these used 14 vCPU-minutes and 6 s of an H100."]}}